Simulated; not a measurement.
{"formula": "Co5RhO8", "space_group": "R-3m", "property": "relaxed structure and formation energy", "method": {"name": "r²SCAN+U (U = 2.3 eV on Co)", "program": "dft", "known_error": "On oxides and halides with a U in our tests, it missed measured formation enthalpies by 0.03 eV per atom and volumes by 1% on average. Its competing phases and elements may have used any of our builds. Put on one zero, their energies agreed within 0.13 meV per atom in nine of ten, but about one magnetic run in fifty ended in another state."}, "notes": ["A learned potential took the relaxation's first steps, and DFT finished it. No distortion of lower symmetry was looked for, except any that an order of spins or orbitals brings, so the crystal may be unstable against one.", "The hull is built from a list of measured and predicted phases of these elements, in the same method. Most of those were relaxed by a learned potential and then loosely by DFT, which in a few left the potential's cell as it was.", "The energies of the metals with a U, and of O₂, F₂ and Cl₂, each have a shift that is fitted to measured formation enthalpies.", "A label such as Co1 counts that element's sites, in the structure's order.", "The formation energy is relative to Co's fitted energy, fcc Rh and O₂'s fitted energy.", "Our list of phases has no other structure of this formula, so none was compared.", "Its gap is called direct or indirect in the zone of the magnetic cell, which is twice as large as the crystal's primitive cell and folds its bands.", "In our tests on oxides, the gap in r²SCAN with a U missed measured ones by 0.5 eV on average, and was about as often too wide as too narrow.", "r²SCAN+U can choose the wrong magnetic order, or give one to a crystal that really has none."], "caution": "Some of these results are doubtful; see the notes after them.", "values": {"formation_energy_eV_per_atom": -1.256, "energy_above_hull_meV_per_atom": 3, "band_gap_eV": 1.65, "gap_is_direct": true, "least_direct_gap_eV": 1.65, "density_g_per_cm3": 6.33, "volume_Å3_per_atom": 9.84, "magnetic_order": "antiferromagnetic", "kind_of_order_is_decided_in_this_method": true, "net_moment_μB_per_formula_unit": 0.0, "dimensions_of_bonding": 3, "is_polar": false, "nearest_neighbours_Å": {"Co–O": 1.92, "Rh–O": 2.02}, "neighbours": {"Co1": "4 O (3 at 1.96 and 1 at 1.98 Å) [CoO₄ tetrahedron, angles 106 to 113°]", "Co2": "6 O (4 at 1.92 and 2 at 1.94 Å) [CoO₆ octahedron, angles 84 to 96°]", "Rh": "6 O at 2.02 Å [RhO₆ octahedron, angles 81 to 99°]", "O1": "4 Co (3 at 1.94 and 1 at 1.98 Å)", "O2": "3 Co (2 at 1.92 and 1 at 1.96 Å) and 1 Rh at 2.02 Å"}, "shortest_distances_of_other_pairs_Å": {"Co–Co": 2.87, "Co–Rh": 2.93}, "lowest_mixture_of_other_formulas": [{"formula": "Co3O4", "space_group": "Fd-3m", "share_of_atoms": 0.75, "formation_energy_eV_per_atom": -1.309, "structure_is_from": "the Materials Project"}, {"formula": "CoRh2O4", "space_group": "Fd-3m", "share_of_atoms": 0.25, "formation_energy_eV_per_atom": -1.107, "structure_is_from": "the Materials Project"}], "energy_above_that_mixture_meV_per_atom": 3}, "structure": {"cell": {"a": 5.742, "c": 14.481}, "sites": [["Co", "6c", 0, 0, 0.3736], ["Co", "9d", 0.5, 0, 0.5], ["Rh", "3a", 0, 0, 0], ["O", "6c", 0, 0, 0.2366], ["O", "18h", 0.152, 0.848, 0.0929]], "relaxed_in": "r²SCAN+U (U = 2.3 eV on Co)", "before_relaxation": {"source": "a guess, made by putting other elements into another crystal's structure, and relaxing or resizing it with learned potentials", "space_group": "R-3m", "cell": {"a": 5.712, "c": 14.436}, "sites": [["Co", "6c", 0, 0, 0.3726], ["Co", "9d", 0.5, 0, 0.5], ["Rh", "3a", 0, 0, 0], ["O", "6c", 0, 0, 0.2366], ["O", "18h", 0.1538, 0.8462, 0.0921]]}}, "notes_on_the_results": {"notes": ["Through its 4 O, Co1 shares corners with 9 Co (Co–O–Co 121 to 123°) and 3 Rh. Through its 6 O, Co2 shares edges with 4 Co and 2 Rh, and corners with 6 Co (Co–O–Co 121 to 123°). Through its 6 O, Rh shares edges with 6 Co, and corners with 6 Co.", "The relaxed crystal is itself among the listed phases, one built by analogy with a form of Co₅SbO₈.", "Occupations of the d shells' natural orbitals, out of 1 for each spin, with U = 2.3 eV on Co: Co1, majority 0.99 × 5 and minority 0.99 × 2, 0.11 × 2, 0.10; Co2, majority 1.00, 0.99 × 2, 0.33 × 2 and minority 0.99 × 3, 0.33, 0.31.", "The electrons with a U may settle in several states, and this is the lowest that a search found in this cell."]}, "run_times": {"relaxation_and_ground_state": ["The learned potential PET-OMat, first guess at the structure, which DFT may not use (14 atoms): 10 s on 4 vCPUs (AMD EPYC).", "r²SCAN+U single point, 22 runs: from 6 s (14 atoms, 4×4×4 k-mesh, light settings) to 1.7 min (14 atoms, 6×6×6 k-mesh, spin-polarised, light settings) on 4 vCPUs (AMD EPYC), summing to 13 min.", "r²SCAN+U single point, 5 runs (spin-polarised): from 12 s (14 atoms, 400 k-points) to 88 s (28 atoms, 108 k-points, light settings) on 16 vCPUs, summing to 3.5 min.", "r²SCAN+U search for the lowest filling of the orbitals, 3 runs (16 k-points, spin-polarised, light settings): from 20 s (28 atoms) to 7.8 min (14 atoms) on 4 vCPUs (AMD EPYC), summing to 15 min.", "r²SCAN+U single point, 4 runs (14 atoms, 4×4×4 k-mesh, spin-polarised): 52 to 98 s each on 4 vCPUs (AMD EPYC), summing to 4.6 min.", "r²SCAN+U relaxation (14 atoms, 4×4×4 k-mesh, spin-polarised, 6 steps): 23 s on 4 vCPUs (AMD EPYC).", "r²SCAN+U relaxation (28 atoms, 32 k-points, spin-polarised, 4 steps): 13 s on 16 vCPUs (AMD EPYC).", "r²SCAN+U single point with band energies, 3 runs (28 atoms, 200 k-points, spin-polarised): from 22 s (bands at 11 k-points) to 27 s (bands at 39 k-points) on 16 vCPUs (AMD EPYC), summing to 74 s.", "Together these used 3.5 vCPU-hours."]}}